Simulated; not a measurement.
{"material": "amorphous Ti₀.₈Zr₀.₂O₂ on Ge", "family": "amorphous insulators on silicon, germanium and other cubic channels", "design": {"channel": "Ge", "host": "Ti", "guest": "Zr", "share": 0.2, "nitrogen": 0}, "what": "one cell of amorphous Ti₀.₈Zr₀.₂O₂", "formula": "Ti28Zr7O70", "method": "Quenched from the melt with the learned potential PET-MAD, which also gave the vibrations, and relaxed with its cell in r²SCAN (our DFT code). The gap with vibrations is from one snapshot, so its difference from the gap at rest is noisy. A gap is at Γ. It passes over one filled level for every 20 anions, and up to as many empty ones that are spread over fewer than ten atoms. The number of empty levels that are passed over is 2 in r²SCAN, 0 in HSE06, and in dielectric-dependent PBE0 0 at rest and 1 in the snapshot. So those four gaps may not all end on the same level. With no empty level passed over in each, and the same filled ones, the gaps would be 3.18, 4.38, 4.68 and 4.45 eV. Our DFT code is version 0.2.0, and VASP is version 6.6.1, in our patched build r10. PET-MAD gives forces in two ways, as the gradient of its energy and by a quicker direct prediction, which needn't agree with it. This cell was quenched with the gradient, and the glasses in the method's own check against measurements with the direct forces. The optical permittivity is from r²SCAN in VASP.", "check_against_measurements": {"summary": "This method failed its check, against internal photoemission from one group on 12 channels and photoemission from seven groups on silicon. Between channels, a change in the insulator's conduction edge over the channel's valence edge was 0.68 eV off (root mean square), where 0.5 was allowed and predicting no change gives 0.70. A change of insulator was 0.69 eV off for electrons, against 0.64, and 0.87 for holes, against 0.92. Without silica, both were about twice as far off as predicting no change. Against internal photoemission, the conduction edges of insulators other than silica lay 0.5 eV too low on silicon, on average, and 0.5 eV too high on germanium. Barriers for holes were 0.7 eV too high on average, and Al₂O₃'s and HfO₂'s on silicon 0.9 to 2.3 eV too high. Nine of the alloy channels weren't compared, SiGe among them. The channel's gap, which the barrier for electrons subtracts, is unchecked, as are the density, the permittivity and the bonds.", "properties": {}}, "caveats": ["By our own rule, a cell is partly crystallised if its cations' strongest Bragg peak is over half a perfect crystal's. Glassy ones have 0.15 to 0.4 of it, and some lie between.", "The hybrid's gaps of these glasses can miss those of real films by about 2 eV either way. Silica's is 9.9 eV against a measured 8.9 (Afanas'ev and Stesmans, 2000)."], "quench_ps": 13.8, "partly_crystallised": false, "density_g_cm3": 3.941, "optical_permittivity_zz": 4.948, "gap_ev": {"r2scan": 3.306, "hse06": 4.376, "dielectric_dependent_pbe0": 4.683, "dielectric_dependent_pbe0_with_vibrations": 4.655}, "cations": {"Ti": {"anions_around": 5.571, "median_bond_angstrom": 1.93}, "Zr": {"anions_around": 7.0, "median_bond_angstrom": 2.159}}, "largest_force_left_ev_angstrom": 0.039, "structure_from_learned_potential": {"lattice_angstrom": [[10.923, 0.0, 0.0], [0.0, 10.923, 0.0], [0.0, 0.0, 10.923]], "sites_fractional": [["O", 0.4178, 0.6173, 0.9447], ["Ti", 0.8119, 0.4435, 0.4221], ["Ti", 0.0405, 0.4674, 0.2794], ["O", 0.9238, 0.5427, 0.9711], ["Ti", 0.0442, 0.6873, 0.5078], ["Ti", 0.2346, 0.0417, 0.8917], ["O", 0.5686, 0.2686, 0.1119], ["O", 0.8808, 0.0311, 0.6706], ["O", 0.213, 0.8672, 0.9004], ["O", 0.707, 0.0023, 0.9942], ["O", 0.1018, 0.3077, 0.3245], ["O", 0.9992, 0.741, 0.8515], ["O", 0.9118, 0.0668, 0.9215], ["Zr", 0.988, 0.1711, 0.773], ["O", 0.7205, 0.135, 0.2043], ["Zr", 0.3523, 0.7868, 0.9931], ["Ti", 0.1766, 0.7261, 0.2253], ["Ti", 0.7379, 0.3135, 0.1728], ["Ti", 0.915, 0.7906, 0.2412], ["Ti", 0.2924, 0.0131, 0.1695], ["O", 0.6715, 0.3364, 0.3662], ["O", 0.5696, 0.702, 0.6442], ["O", 0.207, 0.6638, 0.0612], ["O", 0.0137, 0.6263, 0.1907], ["O", 0.705, 0.842, 0.7664], ["Ti", 0.8544, 0.6599, 0.8795], ["Ti", 0.5591, 0.5868, 0.5155], ["O", 0.3835, 0.9935, 0.006], ["O", 0.7083, 0.5753, 0.4263], ["Zr", 0.5523, 0.0823, 0.0646], ["O", 0.4099, 0.3215, 0.3487], ["O", 0.8035, 0.2214, 0.7774], ["O", 0.5541, 0.6858, 0.1309], ["O", 0.6377, 0.3933, 0.7701], ["O", 0.9647, 0.5421, 0.4203], ["Ti", 0.8137, 0.3984, 0.7307], ["O", 0.9805, 0.3675, 0.7716], ["Ti", 0.4346, 0.0705, 0.628], ["Ti", 0.628, 0.5982, 0.2466], ["O", 0.8233, 0.3702, 0.5668], ["O", 0.4908, 0.6097, 0.3621], ["O", 0.418, 0.785, 0.7972], ["O", 0.353, 0.0727, 0.7701], ["Ti", 0.8525, 0.0858, 0.0784], ["Ti", 0.6916, 0.017, 0.336], ["O", 0.1641, 0.7261, 0.4055], ["O", 0.4477, 0.8966, 0.5683], ["O", 0.4501, 0.3758, 0.9408], ["O", 0.8226, 0.5647, 0.7398], ["Ti", 0.5273, 0.5215, 0.0108], ["O", 0.0693, 0.0353, 0.4881], ["O", 0.5782, 0.1115, 0.4165], ["O", 0.6104, 0.0263, 0.6659], ["O", 0.874, 0.3907, 0.2697], ["O", 0.9286, 0.8048, 0.4026], ["Ti", 0.2697, 0.3475, 0.9168], ["O", 0.1795, 0.0728, 0.0593], ["Ti", 0.6213, 0.8704, 0.6027], ["Ti", 0.1219, 0.2192, 0.1719], ["O", 0.6857, 0.8748, 0.4578], ["O", 0.7961, 0.7694, 0.9944], ["O", 0.0882, 0.2361, 0.6228], ["Ti", 0.5856, 0.7383, 0.837], ["O", 0.1042, 0.0134, 0.7749], ["O", 0.9892, 0.815, 0.6162], ["O", 0.2752, 0.2921, 0.0893], ["O", 0.3115, 0.8388, 0.1806], ["O", 0.8325, 0.9259, 0.1825], ["O", 0.8338, 0.0512, 0.4108], ["O", 0.7542, 0.7119, 0.2291], ["Ti", 0.3707, 0.7605, 0.6391], ["Zr", 0.1728, 0.1879, 0.4625], ["Ti", 0.5432, 0.2713, 0.4521], ["O", 0.6514, 0.6018, 0.9061], ["O", 0.1695, 0.4766, 0.8902], ["O", 0.5746, 0.1589, 0.8759], ["O", 0.551, 0.8326, 0.9716], ["O", 0.214, 0.7894, 0.6629], ["O", 0.4189, 0.1194, 0.1967], ["O", 0.8136, 0.2591, 0.0433], ["O", 0.5929, 0.9398, 0.1985], ["O", 0.071, 0.403, 0.1149], ["O", 0.1629, 0.2159, 0.8784], ["Ti", 0.514, 0.297, 0.7898], ["Ti", 0.4201, 0.3138, 0.1748], ["Ti", 0.0772, 0.5459, 0.0274], ["Zr", 0.3325, 0.4915, 0.414], ["O", 0.2059, 0.533, 0.2907], ["O", 0.3248, 0.3499, 0.7565], ["O", 0.5112, 0.2282, 0.6259], ["O", 0.0989, 0.5703, 0.617], ["O", 0.4431, 0.4763, 0.1623], ["O", 0.5159, 0.4339, 0.5317], ["Ti", 0.9305, 0.9633, 0.5181], ["Ti", 0.0884, 0.8439, 0.7592], ["O", 0.2356, 0.3782, 0.5168], ["O", 0.0725, 0.8477, 0.201], ["Ti", 0.6795, 0.8217, 0.1016], ["O", 0.2021, 0.1095, 0.2818], ["Zr", 0.7336, 0.0514, 0.8097], ["Zr", 0.1477, 0.41, 0.6835], ["O", 0.6769, 0.4777, 0.1389], ["O", 0.3308, 0.1179, 0.5106], ["O", 0.9805, 0.144, 0.1678], ["O", 0.3693, 0.6138, 0.5553]]}, "structure_after_r2scan": {"lattice_angstrom": [[11.21, -0.365, 0.148], [-0.365, 10.693, -0.058], [0.148, -0.058, 10.907]], "sites_fractional": [["O", 0.3715, 0.5832, 0.0016], ["Ti", 0.8084, 0.4435, 0.4215], ["Ti", 0.0402, 0.4679, 0.2836], ["O", 0.9158, 0.548, 0.9794], ["Ti", 0.0483, 0.6865, 0.5122], ["Ti", 0.2339, 0.0496, 0.892], ["O", 0.5699, 0.235, 0.1249], ["O", 0.892, 0.0367, 0.6715], ["O", 0.2145, 0.8676, 0.8827], ["O", 0.7077, 0.9992, 0.9977], ["O", 0.1044, 0.3161, 0.3264], ["O", 0.998, 0.757, 0.8553], ["O", 0.9115, 0.0704, 0.9169], ["Zr", 0.9951, 0.1765, 0.7728], ["O", 0.7467, 0.1327, 0.2258], ["Zr", 0.3361, 0.7765, 0.9813], ["Ti", 0.1807, 0.7258, 0.234], ["Ti", 0.7344, 0.3018, 0.1756], ["Ti", 0.9361, 0.7984, 0.2375], ["Ti", 0.2602, 0.9958, 0.1692], ["O", 0.6686, 0.3353, 0.3693], ["O", 0.5674, 0.7074, 0.6468], ["O", 0.179, 0.6823, 0.0515], ["O", 0.0147, 0.6366, 0.2043], ["O", 0.7009, 0.8597, 0.7533], ["Ti", 0.8628, 0.6596, 0.875], ["Ti", 0.5631, 0.6052, 0.504], ["O", 0.3634, 0.9823, 0.0008], ["O", 0.714, 0.5795, 0.4212], ["Zr", 0.5343, 0.0451, 0.0555], ["O", 0.399, 0.2911, 0.3568], ["O", 0.8142, 0.2233, 0.7785], ["O", 0.5721, 0.6755, 0.1234], ["O", 0.6526, 0.3771, 0.7821], ["O", 0.9662, 0.5407, 0.4266], ["Ti", 0.8226, 0.3924, 0.729], ["O", 0.9876, 0.3746, 0.7583], ["Ti", 0.4334, 0.0769, 0.6343], ["Ti", 0.6483, 0.5979, 0.2424], ["O", 0.8171, 0.3676, 0.5657], ["O", 0.5083, 0.6273, 0.3498], ["O", 0.4099, 0.7362, 0.8086], ["O", 0.3618, 0.0995, 0.7837], ["Ti", 0.8553, 0.0888, 0.0764], ["Ti", 0.6801, 0.0163, 0.3466], ["O", 0.1608, 0.7429, 0.4062], ["O", 0.445, 0.8992, 0.5947], ["O", 0.4552, 0.3589, 0.9551], ["O", 0.8234, 0.5688, 0.7423], ["Ti", 0.5075, 0.5219, 0.03], ["O", 0.0643, 0.0533, 0.4757], ["O", 0.5676, 0.1075, 0.423], ["O", 0.6171, 0.0445, 0.6605], ["O", 0.8751, 0.3915, 0.2707], ["O", 0.9276, 0.8116, 0.3974], ["Ti", 0.2746, 0.3681, 0.9216], ["O", 0.1715, 0.0698, 0.0549], ["Ti", 0.6151, 0.8834, 0.6011], ["Ti", 0.127, 0.2273, 0.1714], ["O", 0.6524, 0.8587, 0.4453], ["O", 0.746, 0.7514, 0.9481], ["O", 0.1104, 0.2397, 0.6265], ["Ti", 0.5887, 0.7412, 0.84], ["O", 0.1112, 0.0218, 0.7721], ["O", 0.9957, 0.8187, 0.6129], ["O", 0.2798, 0.2911, 0.0933], ["O", 0.3165, 0.8259, 0.1789], ["O", 0.853, 0.9165, 0.1467], ["O", 0.8172, 0.0345, 0.4298], ["O", 0.7736, 0.7142, 0.209], ["Ti", 0.3686, 0.7479, 0.6442], ["Zr", 0.1917, 0.2, 0.4603], ["Ti", 0.5366, 0.2732, 0.4568], ["O", 0.5882, 0.5836, 0.8898], ["O", 0.1626, 0.4858, 0.8874], ["O", 0.5796, 0.1448, 0.8834], ["O", 0.5354, 0.8408, 0.973], ["O", 0.2203, 0.7941, 0.6554], ["O", 0.4047, 0.0908, 0.1926], ["O", 0.8092, 0.2586, 0.042], ["O", 0.6037, 0.9323, 0.1985], ["O", 0.0759, 0.4088, 0.1166], ["O", 0.1676, 0.2298, 0.8828], ["Ti", 0.5231, 0.2866, 0.8072], ["Ti", 0.422, 0.2795, 0.1799], ["Ti", 0.0712, 0.5471, 0.0189], ["Zr", 0.3545, 0.4911, 0.3795], ["O", 0.2114, 0.548, 0.2883], ["O", 0.331, 0.3806, 0.7654], ["O", 0.509, 0.2412, 0.6298], ["O", 0.1057, 0.5773, 0.6182], ["O", 0.4435, 0.4526, 0.1991], ["O", 0.5127, 0.4458, 0.5122], ["Ti", 0.9346, 0.9666, 0.5179], ["Ti", 0.0969, 0.8506, 0.7523], ["O", 0.2489, 0.3924, 0.5085], ["O", 0.0963, 0.8701, 0.2111], ["Ti", 0.6946, 0.8264, 0.0964], ["O", 0.2003, 0.118, 0.2787], ["Zr", 0.7366, 0.0502, 0.8102], ["Zr", 0.1644, 0.4186, 0.6806], ["O", 0.6733, 0.4655, 0.144], ["O", 0.325, 0.1069, 0.5258], ["O", 0.9844, 0.1533, 0.1576], ["O", 0.3745, 0.6251, 0.5296]]}, "run_times": ["r²SCAN and HSE06 on the channel's crystal in our DFT code (8 atoms): 44 s on 16 vCPUs (Intel Xeon).", "melt and quench of the insulator on the channel with PET-MAD, 10 runs (224 atoms): 957 to 1,257 s each on 16 vCPUs (AMD EPYC).", "r²SCAN relaxation of the stack in our DFT code, 10 runs (224 atoms): 175 to 385 s each on 16 vCPUs (AMD EPYC, Intel Xeon).", "melt, quench and vibrations of the glass with PET-MAD, on its energy's gradient, 6 runs (105 atoms): 2,030 to 4,147 s each on 4 vCPUs (AMD EPYC, Intel Xeon).", "r²SCAN relaxation of the glass in our DFT code, 6 runs (105 atoms): 152 to 513 s each on 16 vCPUs (AMD EPYC, Intel Xeon).", "levels of the glass in our DFT code, once with HSE06 and twice with dielectric-dependent PBE0, 6 runs (105 atoms): 256 to 334 s each on 16 vCPUs (AMD EPYC)."]}